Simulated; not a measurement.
{"formula": "LaCuZnFeO6", "space_group": "Pc", "property": "orbital make-up of the electronic states", "method": {"name": "r²SCAN+U (U = 3 eV on Cu and 2.5 eV on Fe), with Löwdin's projections of the states", "program": "our DFT code", "known_error": "In our tests on eleven compounds of Cr to Ni, VASP's U, which acts on other orbitals than our DFT code's, gave the d states 1 to 9 points more of the valence edge, in one made the lowest empty state another band's, and moved the d states' centre up by up to 0.4 eV and the anion's p down by up to 0.6 in the five where those were compared, while another choice of orbitals often changes a share by 10 to 60% of itself."}, "notes": ["Our DFT code projects the states on free atoms' orbitals, made orthogonal by Löwdin's method, and our own script averages over energy, so counts and shares are approximate.", "A shell's centre is the mean energy of the middle 80% of its filled states, over all its element's atoms, and its marks are the means around their 10% and 90% points. Its count includes its share of the bonds, so a formally empty shell has one too.", "What a shell has below the lowest energy that is counted, as in the 2s bands of N, O and F, is left out, so its count can be short.", "In our tests against measurement (in arXiv:1505.05245 and arXiv:2007.11150), r²SCAN put the d states of Zn and Cd 1.6 to 3.2 eV too high.", "Energies are from the valence-band top, and states are counted down to −12 eV, or −17 for Zn 3d. A shell may have gaps between its marks, so its centre is a mean and needn't be a level. Weight in a distant band can pull a mark far out, and the centre too.", "The U lowers the filled states of the shell that it acts on and raises the empty ones, so these figures depend on its size.", "The shares of the highest filled and the lowest empty state are means over any states that are degenerate with them. Those within 0.3 eV can differ, since a flatter band nearby can outweigh that state.", "The rest of the states lies in shells that aren't named, such as most elements' outer s, or in no orbital, as between the atoms. Most metals' empty p shells aren't projected on, so their neighbours' counts and shares take in part of that weight.", "The d shell of La is wide enough to take in part of the neighbours' states, so its weight in the filled states can be too high.", "The f shell of La is empty in the free atom, so its count is mixed in from other states, and its weight in the filled states depends much on the projection.", "The remaining notes are on the crystal's structure and ground state.", "In our tests on oxides, the gap in r²SCAN with a U missed measured ones by 0.5 eV on average, and was about as often too wide as too narrow.", "r²SCAN+U can choose the wrong magnetic order, or give one to a crystal that really has none."], "caution": "The crystal's structure or ground state is in some doubt; see the notes after the results.", "structure": {"cell": {"a": 5.127, "b": 5.337, "c": 9.419, "beta": 120.23}, "sites": [["La", "2a", 0, 0.2229, 0], ["Cu", "2a", 0.2431, 0.2483, 0.7501], ["Zn", "2a", 0.4258, 0.2819, 0.4862], ["Fe", "2a", 0.7203, 0.2555, 0.2478], ["O", "2a", 0.0552, 0.4935, 0.8132], ["O", "2a", 0.0839, 0.0318, 0.3045], ["O", "2a", 0.4053, 0.489, 0.6789], ["O", "2a", 0.445, 0.0406, 0.6764], ["O", "2a", 0.5875, 0.2751, 0.0316], ["O", "2a", 0.7818, 0.241, 0.4563]], "relaxed_in": "r²SCAN+U (U = 3 eV on Cu and 2.5 eV on Fe)", "starting_structure": "a calculated one from the Alexandria database"}, "values": {"filled_shells": {"La 5d": {"electrons_per_atom": 1.2, "centre_eV": -3.1, "lower_mark_eV": -5.7, "upper_mark_eV": -1.0}, "La 4f": {"electrons_per_atom": 0.2, "centre_eV": -2.05, "lower_mark_eV": -4.9, "upper_mark_eV": -0.7}, "Cu 3d": {"electrons_per_atom": 9.1, "centre_eV": -3.91, "lower_mark_eV": -5.6, "upper_mark_eV": -1.6}, "Zn 3d": {"electrons_per_atom": 9.9, "centre_eV": -4.76, "lower_mark_eV": -5.5, "upper_mark_eV": -3.0}, "Fe 3d": {"electrons_per_atom": 5.6, "centre_eV": -5.49, "lower_mark_eV": -6.9, "upper_mark_eV": -1.8}, "O 2p": {"electrons_per_atom": 4.9, "centre_eV": -2.62, "lower_mark_eV": -5.6, "upper_mark_eV": -0.7}}, "shares_within_0.3_eV_of_the_valence_band_top_percent": {"O 2p": 77, "Fe 3d": 10, "Cu 3d": 6, "Zn 3d": 3, "La 5d": 1, "the rest": 3}, "shares_within_0.3_eV_of_the_conduction_band_bottom_percent": {"O 2p": 58, "Cu 3d": 23, "Fe 3d": 11, "Zn 3d": 1, "La 5d": 1, "the rest": 6}, "shares_of_the_highest_filled_state_percent": {"O 2p": 80, "Fe 3d": 8, "Cu 3d": 6, "Zn 3d": 4, "the rest": 2}, "shares_of_the_lowest_empty_state_percent": {"O 2p": 57, "Cu 3d": 22, "Fe 3d": 11, "Zn 3d": 1, "La 5d": 1, "the rest": 7}}, "ground_state": {"method": "r²SCAN+U", "program": "our DFT code", "energy_above_hull_meV_per_atom": 155, "magnetic_order": "antiferromagnetic"}, "notes_on_the_results": {"notes": ["The remaining notes are on the crystal's structure and ground state.", "The electrons with a U may settle in several states, and this is the lowest that a search found in this cell."]}, "run_times": {"this_property": ["Our DFT code, r²SCAN+U single point with density of states (40 atoms, 96 k-points, 539-point k-mesh for the density of states, spin-polarised): 7.6 min on 16 vCPUs (AMD EPYC)."]}}